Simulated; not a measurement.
{"formula": "HfO2", "space_group": "P2_1/c", "property": "a U for most anions' p and metals' d shells, and the gap", "method": {"name": "ACBN0, starting from the crystal as relaxed in r²SCAN", "program": "Octopus 16.4; Quantum ESPRESSO 7.5", "run_in": "PBEsol+U by ACBN0", "as_run": ["Octopus calculated a U, less its J, for each shell below, from its own orbitals and occupations by ACBN0, self-consistently in PBEsol, without spin or spin–orbit coupling and with no atom moved."], "by_quantity": ["band gap: PBEsol with ACBN0's U's"], "in_general": "ACBN0 gives most anions' p shells and most metals' filled or filling d shells a U, from their Hartree–Fock energy, self-consistently in PBEsol without spin–orbit coupling. Its orbitals aren't orthogonalised, which can change gaps by 1 eV. A magnet starts from its ground state's order, and its orbitals' states aren't searched. On 67 crystals, four magnetic, our tests missed measured gaps by 0.5 eV on average, and by up to 2.4. Octopus calculates the U's and the bands, and Quantum ESPRESSO checks the gap with the same U's. Our own scripts read the gaps from them."}, "notes": ["Octopus calculated a U, less its J, for each shell below, from its own orbitals and occupations by ACBN0, self-consistently in PBEsol, without spin or spin–orbit coupling and with no atom moved.", "The band edges were sought on the k-mesh, and at the ground state's own edges and nearest valleys."], "values": {"band_gap_by_ACBN0_in_eV": 6.18, "mean_U_of_the_most_electronegative_anion's_p_shell_by_ACBN0_in_eV": 8.6}, "structure": {"cell": {"a": 5.114, "b": 5.181, "c": 5.296, "beta": 99.49}, "sites": [["Hf", "4e", 0.2238, 0.0419, 0.2919], ["O", "4e", 0.0521, 0.7424, 0.5214], ["O", "4e", 0.4302, 0.1665, 0.6558]], "relaxed_in": "r²SCAN", "starting_structure": "a measured one from the Crystallography Open Database"}, "notes_on_the_results": {"notes": ["Hubbard U: Hf 5d 1.00, O1 2p 8.79 and O2 2p 8.39 eV. No other shell gets one. A state counts towards a U by its share on that shell, so the U is smaller, often by half, where the shell's band mixes with another.", "Band gap: those U's give 6.18 eV (Quantum ESPRESSO, which checks it, gives 6.22 eV). It is indirect, and the least direct one is 6.25 eV. In plain PBEsol, on the same structure, the gap is 3.98 eV."]}, "run_times": {"this_calculation": ["Octopus, PBEsol ACBN0 self-consistent DFT+U ground state with a second run without U (12 atoms, 4×4×4 k-mesh, 30×32×32 real-space grid): 15 min on 16 vCPUs (AMD EPYC)."]}}